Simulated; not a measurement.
{"property": "capture of carriers at a defect's level", "host": "monoclinic HfO₂", "formula": "HfO2", "space_group": "P2_1/c", "defect": "N on a site of O next to Sr on a site of Hf", "symbol": "N_O–Sr_Hf", "level": "(+2/+1)", "lies_on": "site 2 of O's 2 kinds (3 Hf at a mean 2.08 Å in the crystal)", "method": "Every value is calculated by DFT, and not measured, in our plane-wave PAW DFT code. Each is under its method's name: the screened hybrid HSE06; DD-r²SCAN, which is r²SCAN with a share of 1/ε∞ = 0.22 of unscreened exact exchange; the middle-range hybrid HISS; or plain r²SCAN, whose gap is too narrow. The cell has 144 sites, on r²SCAN's lattice, with one mean-value k-point and smooth cutoffs centred on 510 eV (HSE06 and HISS) and 540 eV (DD-r²SCAN and r²SCAN). Each charge's start came from a search of many sites, shapes and spins in r²SCAN and HSE06, on an earlier build. HSE06 relaxed those starts. To find two states that a downhill path joins, one charge's structure is then given the other charge and relaxed. Each method relaxed both states at those spins, and followed each along the line through the minima, with closed shells kept unpolarised. Lower electronic states were searched for at both minima's structures, and not at the other points. The points take a looser SCF tolerance than the default, which moved a test's energy by under 0.2 meV. Where the carrier leaves its orbital on the defect, the difference of the two curves is extended as a straight line. Levels have Kumagai and Oba's correction (Phys. Rev. B 89, 195205), and count from that method's own band edges. The ions beyond the cell are added, as a second vibration that a point charge displaces, to the relaxation energies, Huang–Rhys factors, light, barriers and cross-sections. Cross-sections follow Alkauskas, Yan and Van de Walle (Phys. Rev. B 90, 075202), on each method's anharmonic curves. All take HSE06's electron–phonon coupling with the bands within 26 meV of the edge, uncorrected for the cell's charge, and a point charge's Sommerfeld factor at HSE06's harmonic mean mass. That analysis is by our own code. There is no spin–orbit coupling, dispersion term, vibrational entropy or narrowing of the gap by vibrations.", "lab_check": {"result": "This kind missed most of the marks that were set before it was compared with measurements. Only its levels passed. The figures are HSE06's, mostly for Si, Ge and GaN, and no gate oxide or silicon nitride was checked.", "levels": "Passed in HSE06 and DD-r²SCAN, and missed in the other two. 55 of 57 were found, and missed by 0.13 eV on average (10% of the gap), and by up to 0.67. DD-r²SCAN's missed by 0.13, HISS's by 0.18 and r²SCAN's by 0.28. Differences within a host missed by 0.14 eV, which is 90% of their mean size, though those over 0.2 eV had the right sign in 93% of pairs. The only three in oxides (Ga₂O₃ and ZnO) were all about 0.4 eV too shallow (34 to 71% of their depth). HSE06's gaps of GaN and AlN are 8% too narrow, and the other hybrids' 5 to 16% too wide. Oxides' gaps may be further off.", "relaxation_energies": "Missed. 20 were too large by 0.17 eV on average (53% of the measured mean), as an offset and not a factor, and the other hybrids' were larger still. In GaN about 0.07 eV of that comes from how the measured ones are defined. Changes within a host were good to 28%, and those over 0.1 eV had the right sign in 96% of pairs. Ten phonon energies were 37% too low, largely as they leave out the ions beyond the cell.", "light": "Missed. All 16 energies were too low, by 0.45 eV on average (17%; DD-r²SCAN's missed by 12% and HISS's by 11%) and by up to 1.3 in ZnO, though changes over 0.2 eV within a host all had the right sign. Ten widths in GaN were within 11% on average, but their order was unreliable.", "cross_sections": "Missed badly. 30 of 44 got a value. The 16 that release under three times their relaxation energy were off by a median factor of 10, and by up to 10⁵. The other 14 were off by a median factor of about 6,000, and by up to 10¹⁰ or more, nearly all too low, as were all 7 at attractive centres.", "barriers": "Missed. The cross-sections' own had a value for only 11, which missed by 0.02 eV on average, or as much as their size. Of the 16 classical barriers on the curves, 8 were under 0.1 eV, and the rest were 0.12 to 2.3 eV. So a high barrier or a small cross-section here doesn't show that the real capture is slow."}, "known_error": "A random sample, of 69 levels of 25 defects, was repeated in HSE06 in a cell about twice as large, at one k-point. In gaps over 2 eV the levels moved by 0.3% of the gap on average, the relaxation energies by 1.5% of their mean and the barriers by 5% of theirs. In narrower gaps those were 1.3%, 7% and 27%, the last mostly in a few cases. Cross-sections typically moved under twofold, but at worst by over 10⁵ (in Ge). By the later, fuller set of those repeats, about one in nine distances between the minima, and one in seven Huang–Rhys factors, moved by 10% or more. Searching 26 crossings in all coordinates changed their barriers by about 20% of their mean, and lowered 5 by over 0.1 eV. In a small cell, VASP's HSE06 repeated 172 sums of the two relaxation energies to 0.3% of their mean in the wider gaps, and to 0.5% in the narrower. In one more it ended in another electronic state, and was 55% higher. A barrier that rests on an extended curve is rough. Searching 61 defects again, with three times the random moves, found a lower state at 7 of their 183 stable charges (4%).", "definitions": "Q is the mass-weighted distance along the straight line from the higher charge's minimum (x = 0) to the lower's (x = 1). A charge's relaxation energy is its energy at the other's structure above its own minimum. Its phonon energy is from the cell's curvature along Q about that minimum, and its Huang–Rhys factor counts the phonons in its relaxation. A barrier on the curves is the least classical energy at which the two states meet, with the carrier at its band's edge. Tunnelling or a crossing off the line can make a real activation energy far lower, and a repulsive centre's field adds to it. Marcus's is (released − λ)²/4λ, for the mean relaxation energy λ, where the two are within twofold. A capture is inverted if it releases more than the final charge's relaxation energy. Light's energies are vertical ones, between the level and that band's edge. They're given where they lie in the gap and both charges keep the carrier on the defect, and don't show that it glows. A width is at half height, for a Gaussian. It takes one vibration along the line for all those in the cell, and so is narrower than they would give wherever soft and stiff ones both take part. A cross-section is for direct capture by many phonons alone, into one final structure, and is the coefficient over √(3kT/m), with the density-of-states mass. It leaves out capture through excited or hydrogen-like states, other vibrations, Auger capture and light, so a real one can be far larger. The carrier is taken to be in its band, though many oxides trap holes by themselves. A host's atom between the sites, with an empty site beside it, has sometimes just swung aside by about 1 Å, with its bonds whole. A small v is a vacancy.", "notes_with_values_in_HSE06_unless_they_name_another_method": ["In this host HSE06 traps a hole with no defect, about 0.11 eV from its band's edge. So a defect binds one only by as much as its level is deeper than that.", "Some of these results are doubtful; see the notes after them."], "band_gap_eV": {"HSE06": 5.72, "DD-r²SCAN": 6.58, "HISS": 6.58, "r²SCAN": 4.59}, "level_above_valence_band_eV": {"HSE06": 2.16, "DD-r²SCAN": 2.65, "HISS": 2.79, "r²SCAN": 1.35}, "distance_between_the_minima_u½Å": {"HSE06": 3.47, "DD-r²SCAN": 3.47, "HISS": 3.52, "r²SCAN": 3.37}, "longest_move_of_an_atom_Å": {"HSE06": 0.41, "DD-r²SCAN": 0.41, "HISS": 0.41, "r²SCAN": 0.4}, "part_of_each_relaxation_energy_from_ions_beyond_the_cell_eV": 0.28, "states": [{"charge": 2, "net_spin_μB": 1, "structure_in_HSE06": "One N lies between the sites, with 2 O at 1.33 to 1.37 Å, 3 Hf at 2.44 to 2.91 Å and 1 Sr at 2.99 Å. One Sr lies 0.34 Å from a 7-fold site of Hf, with 7 O at 2.26 to 3.02 Å and 1 N at 2.99 Å. A 3-fold site of O is empty, 3.76 Å from the N and 1.77 Å from the Sr. Those two atoms are 2.99 Å apart.", "relaxation_is_a_rough_one_from_an_extended_curve_in": "r²SCAN", "relaxation_energy_eV": {"HSE06": 1.78, "DD-r²SCAN": 1.88, "HISS": 1.97, "r²SCAN": 1.63}, "phonon_energy_meV": {"HSE06": 31, "DD-r²SCAN": 32, "HISS": 32, "r²SCAN": 30}, "Huang_Rhys_factor": {"HSE06": 52.0, "DD-r²SCAN": 54.0, "HISS": 56.0, "r²SCAN": 49.0}}, {"charge": 1, "net_spin_μB": 0, "structure_in_HSE06": "One N lies between the sites, with 2 O at 1.43 to 1.46 Å and 2 Hf at 2.13 to 2.49 Å. One Sr lies 0.31 Å from a 7-fold site of Hf, with 7 O at 2.27 to 3.04 Å and 1 N at 3.10 Å. A 3-fold site of O is empty, 3.72 Å from the N and 1.79 Å from the Sr. Those two atoms are 3.10 Å apart.", "relaxation_energy_eV": {"HSE06": 1.98, "DD-r²SCAN": 2.03, "HISS": 2.05, "r²SCAN": 1.89}, "phonon_energy_meV": {"HSE06": 48, "DD-r²SCAN": 49, "HISS": 49, "r²SCAN": 47}, "Huang_Rhys_factor": {"HSE06": 39.0, "DD-r²SCAN": 39.0, "HISS": 39.0, "r²SCAN": 38.0}}], "electron_capture": {"reaction": "N_O–Sr_Hf(+2) + e⁻ → N_O–Sr_Hf(+1)", "centre": "attractive", "energy_released_eV": {"HSE06": 3.56, "DD-r²SCAN": 3.93, "HISS": 3.79, "r²SCAN": 3.24}, "barrier_on_the_curves_eV": {"HSE06": "not found, as the level stops moving", "DD-r²SCAN": "not found, as the level stops moving", "HISS": "not found, as the level stops moving", "r²SCAN": "not found, as the level stops moving"}, "Marcus's_barrier_eV": {"HSE06": 0.37, "DD-r²SCAN": 0.5, "HISS": 0.39, "r²SCAN": 0.31}, "emitted_light_eV": {"HSE06": 1.58, "DD-r²SCAN": 1.9, "HISS": 1.74, "r²SCAN": 1.34}, "its_width_at_0_K_eV": {"HSE06": 0.47, "DD-r²SCAN": 0.47, "HISS": 0.46, "r²SCAN": 0.48}, "absorbed_light_that_frees_the_carrier_eV": {"HSE06": 5.34, "DD-r²SCAN": 5.81, "HISS": 5.76}, "no_cross_section": "The curves give none."}, "hole_capture": {"reaction": "N_O–Sr_Hf(+1) + h⁺ → N_O–Sr_Hf(+2)", "centre": "repulsive", "energy_released_eV": {"HSE06": 2.16, "DD-r²SCAN": 2.65, "HISS": 2.79, "r²SCAN": 1.35}, "barrier_rests_on_an_extended_curve_in": "HSE06, DD-r²SCAN and r²SCAN", "barrier_on_the_curves_eV": {"HSE06": 0.03, "r²SCAN": 0.02}, "Marcus's_barrier_eV": {"HSE06": 0.01, "DD-r²SCAN": 0.06, "HISS": 0.08, "r²SCAN": 0.02}, "emitted_light_eV": {"HSE06": 0.38, "DD-r²SCAN": 0.77, "HISS": 0.82}, "its_width_at_0_K_eV": {"HISS": 0.65}, "absorbed_light_that_frees_the_carrier_eV": {"HSE06": 4.14, "DD-r²SCAN": 4.68, "HISS": 4.84, "r²SCAN": 3.24}, "doubts_on_the_cross_section": "With the coupling at N_O–Sr_Hf(+1) instead, HSE06 gives 2.9e-18 cm².", "direct_multiphonon_cross_section_at_300_K_cm²": {"HSE06": 2.2e-16, "DD-r²SCAN": 2.5e-17, "HISS": 1.9e-17, "r²SCAN": 2.5e-16}, "its_range_among_the_hybrids_in_decades": 1.1, "in_HSE06": {"coupling_eV_per_u½Å": 0.091, "coupling_taken_at": "N_O–Sr_Hf(+2)", "Sommerfeld_factor_at_300_K": 0.0014, "coefficient_at_300_K_cm³_per_s": 1.4e-09, "cross_section_cm²": {"150 K": 2.7e-17, "450 K": 5.6e-16}, "its_activation_energy_near_300_K_eV": 0.07}}, "agreement_between_methods": {"the_level_lies": {"in the gap's lower half": "HSE06, DD-r²SCAN, HISS and r²SCAN"}, "the_electron's_capture_is": {"inverted": "HSE06, DD-r²SCAN, HISS and r²SCAN"}, "the_hole's_capture_is": {"inverted": "HSE06, DD-r²SCAN and HISS", "not inverted": "r²SCAN"}, "range_of_λ_among_the_hybrids_as_percent_of_its_mean": 7}, "atoms_in_HSE06": {"orbital_that_takes_the_carrier": "By Löwdin's projections at x = 0.5 and one k-point, which can make like atoms differ, it has 55% on N1 (mostly p), 12% on O1 (mostly p), 10% on O2 (mostly p) and 8% on Hf4 (mostly d), and 1% on the half of the atoms that is furthest from the defect.", "bonds_and_near_distances_that_change_most_Å_from_+2_to_+1": ["Hf4–N1 2.558 → 2.133", "Hf7–N1 3.244 → 2.966", "Hf5–N1 2.911 → 3.074", "Hf6–O1 2.367 → 2.225", "Hf5–O2 2.251 → 2.124", "N1–Sr1 2.989 → 3.103"], "columns": "atom | place at x = 0, in Å from the defect's middle | move to x = 1, in Å | moments at x = 0 and 1, in μB | Bader charges likewise", "nearest_atoms": ["N1 | -0.05 -2.17 0.27 | 0.38 -0.02 0.14 | 0.59 0.00 | 0.23 -0.17", "Sr1 | -0.75 0.68 -0.30 | 0.01 -0.05 -0.02 | 0.01 0.00 | 1.61 1.61", "O1 | 0.31 -1.39 -0.74 | -0.11 -0.07 -0.07 | 0.15 0.00 | -0.86 -0.96", "O2 | 0.58 -3.37 0.09 | 0.02 -0.20 -0.07 | 0.12 0.00 | -0.90 -0.97", "O3 | 2.74 1.91 0.80 | 0.02 0.05 0.02 | 0.00 0.00 | -1.43 -1.43", "O4 | -1.76 2.04 -1.79 | 0.01 -0.01 0.00 | 0.00 0.00 | -1.39 -1.39", "Hf1 | 2.09 3.18 -0.77 | 0.00 0.01 0.00 | 0.00 0.00 | 2.73 2.73", "O5 | -2.14 2.09 1.00 | 0.01 -0.01 -0.01 | 0.00 0.00 | -1.39 -1.40", "Hf2 | 1.60 0.75 2.14 | 0.01 0.01 0.00 | 0.00 0.00 | 2.71 2.70", "O6 | 1.07 2.09 -2.26 | 0.01 0.01 0.00 | 0.00 0.00 | -1.40 -1.40", "O7 | -0.10 -0.14 1.86 | 0.00 0.02 -0.01 | 0.01 0.00 | -1.34 -1.33", "O8 | -2.07 -3.32 0.98 | 0.03 0.02 -0.02 | 0.02 0.00 | -1.39 -1.40", "Hf3 | -1.31 -1.73 2.31 | 0.06 -0.02 -0.04 | 0.00 0.00 | 2.78 2.77", "O9 | -2.00 -0.70 -1.96 | -0.05 0.00 -0.02 | 0.00 0.00 | -1.40 -1.40", "Hf4 | 2.29 -2.20 -0.76 | -0.14 0.05 0.07 | 0.01 0.00 | 2.73 2.68", "Hf5 | -1.09 -4.84 -0.24 | 0.01 0.01 -0.01 | 0.01 0.00 | 2.76 2.76", "Hf6 | -0.53 -1.82 -2.92 | 0.01 -0.01 0.03 | 0.02 0.00 | 2.77 2.77", "Hf7 | 1.55 -4.38 2.02 | -0.01 -0.01 -0.03 | 0.01 0.00 | 2.77 2.77"]}, "curves_in_HSE06": {"columns": "x | Q in u½Å | the cell's energy in eV above its own minimum, of N_O–Sr_Hf(+2) | of N_O–Sr_Hf(+1). Brackets mark a point that the curve leaves out, as one charge's electrons are changing their state there or before it, and a dash one that wasn't obtained.", "points": ["-1.13 | -3.92 | 2.606 | (4.299)", "-0.87 | -3.01 | 1.425 | (3.253)", "-0.61 | -2.13 | 0.647 | 2.598", "-0.33 | -1.16 | 0.169 | 2.161", "0.00 | 0.00 | 0.000 | 1.695", "0.25 | 0.87 | 0.078 | 1.208", "0.50 | 1.74 | 0.322 | 0.652", "0.75 | 2.61 | 0.780 | 0.189", "1.00 | 3.47 | 1.496 | 0.000", "1.22 | 4.25 | (2.314) | 0.181", "1.40 | 4.86 | (2.926) | 0.615", "1.59 | 5.54 | – | 1.408", "1.80 | 6.24 | – | 2.602"]}, "host_crystal": {"primitive_cell_Å": ["5.1136 0.0000 -0.0068", "0.0000 5.1816 0.0000", "-0.8647 0.0000 5.2237"], "supercell_matrix": [[-1, 2, -1], [1, 2, 1], [2, -1, -1]], "nearest_image_Å": 12.4, "means_over_directions_in_r²SCAN": {"optical_permittivity": 4.55, "static_permittivity": 17.6, "mean_longitudinal_optical_phonon_meV": 83}, "masses_of_one_band_and_valley_in_HSE06": {"electron": {"density_of_states": 1.6, "harmonic_mean": 1.3}, "hole": {"density_of_states": 3.1, "harmonic_mean": 2.7}}}, "notes_on_the_results": {"notes_with_values_in_HSE06_unless_they_name_another_method": ["In N_O–Sr_Hf(+2), N has left its site.", "This N_O–Sr_Hf(+1) lies 0.08 eV above the lowest that was found at that charge, and so is metastable. The level between the two charges' lowest states is at 2.08 eV from the valence band's edge.", "In N_O–Sr_Hf(+1), N has left its site.", "N_O–Sr_Hf(+1) is never the lowest charge if another defect of the same atoms counts at 0 (a negative U), by at least 0.15 eV: +2 and 0 are equal at 1.93 eV from the valence band's edge.", "In HSE06, DD-r²SCAN, HISS and r²SCAN the level stops moving along the line before it reaches the conduction band. An excited state, which an extended curve may follow, or other motions could still take it there, so this doesn't show that electrons are captured slowly."]}, "run_times": ["HSE06 relaxation and search for lower electronic states in our DFT code, 4 runs (144 atoms): 30 to 56 s each on one H100.", "HSE06 in our DFT code: both charges' relaxations, the points of both curves, and the searches for lower electronic states (144 atoms): 244 s on one H100.", "HSE06 relaxation of the perfect supercell, and band edges in the primitive cell, in our DFT code (144 atoms): 19 s on one H200.", "HSE06 electron–phonon couplings with the band edges in our DFT code (144 atoms): 170 s on one H100.", "DD-r²SCAN in our DFT code: both charges' relaxations, the points of both curves, and the searches for lower electronic states (144 atoms): 269 s on one H100.", "DD-r²SCAN relaxation of the perfect supercell, and band edges in the primitive cell, in our DFT code (144 atoms): 17 s on one H200.", "HISS in our DFT code: both charges' relaxations, the points of both curves, and the searches for lower electronic states (144 atoms): 313 s on one H100.", "HISS relaxation of the perfect supercell, and band edges in the primitive cell, in our DFT code (144 atoms): 49 s on one H200.", "r²SCAN in our DFT code: both charges' relaxations, the points of both curves, and the searches for lower electronic states (144 atoms): 1,056 s on 32 vCPUs (Intel Xeon 6975P-C).", "r²SCAN relaxation of the perfect supercell, and band edges in the primitive cell, in our DFT code (144 atoms): 20 s on 32 vCPUs (AMD EPYC)."]}